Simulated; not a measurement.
{"formula": "BaTe3S6", "space_group": "Cmc2_1", "property": "refractive index and optical absorption", "method": {"name": "r²SCAN+rVV10 by independent particles, moved to HSE06's gap, without excitons, local fields, phonons or spin–orbit coupling", "program": "dft", "known_error": "In our tests on 54 crystals with direct gaps over 1.2 eV, it missed the refractive index measured below the gap by 3% on average, while Abbe numbers were about a quarter too high, and absorption near the edge was often only half the measured."}, "notes": ["Local fields, which are strong in a molecule or a molecular ion, would lower the index most along its bonds, and can halve the birefringence. If p, d or f levels of Te form a band edge, spin–orbit coupling mixes them, which can brighten a weak or forbidden transition, though not one that parity forbids, and can shrink the spread between polarisations.", "The onsets share the error of HSE06's gap. In our tests on 150 semiconductors to which it gave 1 to 4 eV, HSE06 missed the measured gap by 0.3 eV on average, and was up to about 1 eV too narrow in ionic ones.", "Coordinates of k are in the reciprocal axes of the conventional cell.", "The remaining notes are on the crystal's structure and ground state.", "Without spin–orbit coupling, a narrow gap in r²SCAN+rVV10 of a compound of Sb, Te, Hg or Tl can be too wide as well as too narrow.", "With spin–orbit coupling a gap in r²SCAN+rVV10 is usually too narrow, so it needn't be nearer the real one than the gap without."], "caution": "Some of these results are doubtful; see the notes after them.", "values": {"refractive_index_at_long_wavelengths": 3.32, "electronic_permittivity": 11.0, "refractive_index_at_589_nm": 4.12, "refractive_index_at_589_nm_by_polarisation": {"along a": 4.72, "along b": 3.55, "along c": 4.06}, "birefringence_at_long_wavelengths": 0.689, "birefringence_at_589_nm": 1.174, "abbe_number": null, "onset_of_direct_absorption_at_1_per_μm_eV": 1.46, "onset_above_band_gap_eV": 0.39, "onset_of_direct_absorption_at_10_per_μm_eV": 1.83, "direct_absorption_at_589_nm_per_μm": 19, "efficiency_of_an_ideal_solar_cell_0.5_μm_thick_by_direct_absorption_percent": 23.4}, "structure": {"cell": {"a": 10.382, "b": 14.896, "c": 7.028}, "sites": [["Ba", "4a", 0, 0.2302, 0], ["Te", "4a", 0, 0.0494, 0.3922], ["Te", "8b", 0.1697, 0.4245, 0.6706], ["S", "4a", 0, 0.3191, 0.5324], ["S", "4a", 0, 0.4393, 0.9511], ["S", "8b", 0.1717, 0.0639, 0.85], ["S", "8b", 0.2163, 0.1906, 0.3269]], "relaxed_in": "r²SCAN+rVV10", "starting_structure": "a calculated one from the Alexandria database"}, "ground_state": {"method": "r²SCAN+rVV10", "program": "dft", "energy_above_hull_meV_per_atom": 67, "magnetic_order": "none"}, "notes_on_the_results": {"notes": ["Every transition is moved up by 0.45 eV, which makes the least direct gap 1.28 eV, as in HSE06. The band gap in HSE06 is 1.08 eV, and without phonons nothing is absorbed between the two.", "The transition across r²SCAN+rVV10's least direct gap, at a point near k = (0.41, 0, 0), is weak: its Kane energy 2|p|²/m is 0.12 eV, as a mean over polarisations (0.08 along a, 0.00 along b and 0.28 along c). The first transition at that point whose mean Kane energy is 1 eV or more lies 1.19 eV higher.", "Some polarisation reaches 1 per μm at 1.32 eV, and at 1.50 eV all of them do, a spread of 0.18 eV. By axis, it is first reached at 1.49 eV along a, 1.50 eV along b and 1.32 eV along c.", "Up to 8 eV, the mean ε₂, smoothed by 0.1 eV, has a peak of 15 at 4.2 eV.", "Light of 589 nm lies above the direct gap, so the index there is the real part of a complex one, which we haven't tested and which can change fast with the wavelength. The mean index doesn't rise from 656 nm to 486, where it is 4.08 and 3.97, so it has no Abbe number.", "Sunlight (AM1.5G) offers 44.7 mA/cm² above the band gap of 1.08 eV, of which a film 500 nm thick on a mirror, with no reflection at its front, absorbs 32.8 by direct transitions. With only the radiative loss of a perfect absorber with that gap, a film's efficiency would be 23.4%.", "Spin–orbit coupling, which is left out, narrows the least direct gap by 0.09 eV, and may move the onsets by as much."]}, "run_times": {"this_property": ["HSE06 single point with band energies (20 atoms, 36 k-points, bands at 6 k-points): 32 s on 32 vCPUs (AMD EPYC).", "r²SCAN+rVV10 single point with independent-particle optics (20 atoms, 75 k-points, 201 bands, k·p interpolation between the k-points): 59 s on 16 vCPUs (AMD EPYC).", "r²SCAN+rVV10 single point with independent-particle optics (20 atoms, 75 k-points, 1 k-point for the optics, 41 empty bands): 37 s on 16 vCPUs (AMD EPYC).", "Together these used 43 vCPU-minutes."]}}